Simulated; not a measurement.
{"formula": "SrHg2F8", "space_group": "I422", "property": "electric field gradients and quadrupole couplings", "method": {"name": "r²SCAN", "program": "dft", "known_error": "These runs use the DFT code's usual PAW data, as the ground state did."}, "notes": ["The gradients are for atoms at rest. Vzz is the tensor's principal value of largest size. A coupling is the size of eQVzz/h, for the isotope's tabulated quadrupole moment Q (Stone, IAEA, INDC(NDS)-0833, 2021).", "Spin–orbit coupling is left out, which can move the gradients at and beside Hg. In our tests it moved some heavy elements' by next to nothing, and Bi's in Bi₂Se₃ by over half.", "We haven't compared a gradient at Hg with measurement, so the known error doesn't cover it.", "The gradients are those of the magnetic state, whose order, uneven filling of the orbitals or slight distortion can give a site a gradient or an asymmetry that the structure's symmetry forbids. Where it makes a site's atoms differ, the largest is given. An NQR line leaves out the hyperfine field of that order, which would split it.", "The remaining notes are on the crystal's structure and ground state.", "r²SCAN can choose the wrong magnetic order, or give one to a crystal that really has none."], "structure": {"cell": {"a": 5.618, "c": 11.589}, "sites": [["Sr", "2a", 0, 0, 0], ["Hg", "4d", 0, 0.5, 0.25], ["F", "16k", 0.1856, 0.2992, 0.8678]], "relaxed_in": "r²SCAN", "starting_structure": "a calculated one from the Alexandria database"}, "values": {"sites": {"Sr": {"Vzz_1e21_V_per_m2": -2.49, "asymmetry": 0.0, "isotope": "87Sr", "quadrupole_coupling_size_MHz": 18.4, "highest_NQR_line_MHz": 3.06}, "Hg": {"Vzz_1e21_V_per_m2": 20.7, "asymmetry": 0.49, "Vzz_axis": "at right angles to c", "isotope": "201Hg", "quadrupole_coupling_size_MHz": 194, "highest_NQR_line_MHz": 101}, "F": {"Vzz_1e21_V_per_m2": 18.3, "asymmetry": 0.12}}}, "ground_state": {"method": "r²SCAN", "program": "dft", "energy_above_hull_meV_per_atom": 16, "magnetic_order": "antiferromagnetic"}, "notes_on_the_results": {"notes": ["The remaining notes are on the crystal's structure and ground state.", "At its size, the gap in r²SCAN is typically 20 to 40% too narrow, by our tests, and can be under half the real one."]}, "run_times": {"this_property": ["r²SCAN single point with electric field gradients (22 atoms, 100 k-points, spin-polarised): 60 s on 4 vCPUs (Intel Xeon)."]}}